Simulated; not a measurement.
{"formula": "Ca2P2S6", "space_group": "P2_1/c", "property": "point defect", "of": {"defect": "interstitial H"}, "method": {"name": "HSE06 supercell at one k-point, with the atoms held where r²SCAN left them after a search in PBEsol, and corrected for its size", "program": "VASP 6.6.1, with our DFT code for the band gap and the permittivities, and pydefect 0.10.1 for the correction", "known_error": "Hydrogen's levels were 0.09 eV from measured ones on average in eight semiconductors, though in wide gaps it came out deep where a shallow state is also seen."}, "notes": ["Charges from +1 to −3 were calculated, in a supercell of 60 atoms whose images lie 9.8 Å apart. There, at one mean-value k-point, away from Γ, VASP relaxed 19 defect structures with PBEsol, and then, with r²SCAN, the best at each charge that the defect held. A relaxation stops, often at its first step in the second functional, once it is predicted to gain under 4 meV more in the first or 8 meV in the second, and that gain is counted. One that runs out of steps may have up to 50 meV left. The size correction (after Kumagai and Oba) uses a static permittivity of 8.8 to 11.6 by axis.", "The study in r²SCAN has these doubts. A charge more negative than −1 would be unusual for this defect, and isn't counted. Its last electrons may be trapped on the host's atoms beside it. Whether a charge more negative than −1 is stable isn't known, since that turns on an energy that this method can't give. The hybrid ran only on its structures, so a level beside a charge of −3 isn't settled here either.", "Only its likeliest places were calculated, so a lower one may have been missed. Only the nearest neighbours are listed, so longer bonds may be left out.", "The remaining notes are on the crystal's structure and ground state.", "The gap in r²SCAN is typically 20 to 30% too narrow, by our tests."], "caution": "Some of these results are doubtful; see the notes after them.", "structure": {"cell": {"a": 6.575, "b": 7.316, "c": 11.135, "beta": 124.07}, "sites": [["Ca", "4e", 0.2134, 0.1193, 0.2525], ["P", "4e", 0.1351, 0.6087, 0.0659], ["S", "4e", 0.0797, 0.1937, 0.9324], ["S", "4e", 0.2748, 0.6933, 0.9531], ["S", "4e", 0.3832, 0.0067, 0.7592]], "relaxed_in": "r²SCAN", "starting_structure": "a calculated one from the Materials Project"}, "values": {"host_band_gap_eV": 4.22, "stable_charges": [1, -1], "further_charges_may_be_stable": true, "transition_levels": [{"charges": "+1/-1", "above_valence_band_eV": 2.38, "below_conduction_band_eV": 1.85}]}, "ground_state": {"method": "r²SCAN", "program": "our DFT code", "energy_above_hull_meV_per_atom": 0, "magnetic_order": "none"}, "notes_on_the_results": {"notes": ["VASP then ran HSE06 on five of the defect's structures and on the perfect cell, with the atoms held. Those are the states that were stable in r²SCAN or might become so, and the hybrid hasn't tested any other charge. The valence-band top is the perfect cell's highest level, moved by r²SCAN's step from its k-point to the true top, and the gap of 4.2 eV is HSE06's by our DFT code.", "As the Fermi level rises through the gap, the defect's charge seems to go from +1 to −1, then −3. (+1/−1) lies 2.38 eV above the valence-band top and 1.85 eV below the conduction-band bottom. It takes more than one electron at once (negative U), and there the charge 0 lies 0.36 eV higher. (−1/−3) isn't settled, and came out 3.88 eV above the valence-band top and 0.34 eV below the conduction-band bottom. It takes more than one electron at once (negative U), and there the charge −2 lies 0.29 eV higher.", "Counting from the valence-band top, the study from r²SCAN's energies, in the same gap, has (+1/−1) at 2.34 eV; (−1/−3) at 3.84 eV. Not all of that study's levels are settled.", "At a charge of +1, it has 1 S at 1.35 Å. At a charge of −1, it has 1 P at 1.42 Å. At a charge of −3, it has 1 P at 1.44 Å, and one P atom has moved 0.9 Å towards it.", "HSE06 often makes so wide a gap too narrow, by a few tenths of an eV or, in the widest, by over 2 eV, so levels may lie further from one edge or both than is given, and one just inside the true gap may be missed."]}, "run_times": {"this_property": ["Our DFT code, r²SCAN single point (20 atoms, 24 k-points): 10 s on 4 vCPUs (AMD EPYC).", "Our DFT code, HSE06 single point with band energies (20 atoms, 12 k-points, bands at 3 k-points): 85 s on 16 vCPUs (AMD EPYC).", "Our DFT code, r²SCAN single point with band energies (20 atoms, 54 k-points, bands at 4 k-points): 8 s on 16 vCPUs (AMD EPYC).", "Our DFT code, r²SCAN DFPT Γ-point phonons, permittivity and Born charges with their ground state (20 atoms, 24 k-points, further k-points of its own for the field's response): 45 s on 16 vCPUs (AMD EPYC).", "pydefect, finite-size charge corrections, 25 runs: 2 to 3 s each on 4 vCPUs, summing to 53 s.", "Its runs, timed or not, include those on the perfect crystal, and the semilocal search for the defect's structures."]}}